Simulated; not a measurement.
{"film": "amorphous InGaZnO₄", "defect": "one added H", "method": "Plane-wave PAW DFT in VASP 6.6.1, with the potentials In_d, Ga_d_GW, Zn, O and H, at 450 eV, in a periodic amorphous cell of about 72 metal atoms, made self-consistent at the one k-point (¼, ¼, ¼). Each run begins with a rough one in PBEsol, which in a charged cell gives a BRMIX warning, as it starts from neutral atoms. Every run is a single point at a structure that r²SCAN relaxed in our DFT code, in a cell that a learned potential had quenched. A defect's structure is a minimum from a search about one site. It needn't be the lowest there, nor its charge the stable one. The cell has one defect for about 100 O, and a uniform background cancels any charge. Its O are matched to the perfect film's by the least movement, which also names any vacant site, and a distance from the defect is from the nearest of that site and its H. r²SCAN and LAK are meta-GGAs, and HSE06 is a screened hybrid. A shift is a core electron's binding energy, as XPS sees it, less its element's mean in the perfect cell. An initial-state shift has no hole, and is that of the depth of r²SCAN's 1s level, for the metals too. A shift with the hole comes from the cost in total energy of taking an electron from one atom's O 1s, In 3d, Ga 2p or Zn 2p shell and out of the cell, while the valence electrons relax, without spin, and the atoms and the other core electrons are held. That cost less the 1s level's depth is set against its mean over eight O, or two atoms of that metal, drawn at random from the perfect cell, and the difference is added to the initial-state shift. A defect's cell is aligned with the perfect one on the levels of the half of the atoms that lie furthest from the defect. The atoms described are any hydroxyl's O, the nearest metal to any H on metal and, where electrons are trapped, the nearby metal or pair of metals whose spheres gain most s electrons in r²SCAN. Beside an H, those must also match the metals that hold the electrons in our DFT code. If that leaves no O or no metal, the most changed one is added, which is that within 4 Å whose 1s level the defect moves most, up or down. In, Ga and Zn count as bonded to O within 2.65, 2.35 and 2.5 Å, and to H within 2.45, 2.2 and 2.25, and H to O within 1.3.", "film's_making": "The film is modelled by 8 cubic, periodic and stoichiometric cells of 168 atoms, with no surface and no hydrogen of their own. A learned potential cooled each from a melt, at 10 K/ps from 1,900 to 700 K, at no pressure. r²SCAN relaxed the cells to zero pressure, though a cube keeps a shear stress of about 1 GPa, and aged them: it put a vacancy (neutral, and +2) or a proton at each O, or a hydride beside each metal atom, relaxed, undid that and relaxed again, and kept any form that was over 0.04 eV lower with no O–O or metal–metal bond. A wider search can still find lower ones. A sputtered or ALD film isn't made so, and its structure may differ.", "known_errors": "An initial-state shift can have the wrong sign beside a defect: in our first 450 or so defects, r²SCAN's hole added 0.4 to 1.0 eV at a hydroxyl, and took 0.3 to 1.0 eV from a metal with trapped electrons, 0.2 ± 0.1 from a hydride's metal and 0.1 ± 0.2 from an O beside a vacancy. Beside a charged defect that was alone, with no free carriers, the shifts would be roughly 0.2 eV higher for each positive charge and lower for each negative one, which can be 100% of them, and that isn't added. The few drawn atoms leave the zero of the shifts with a hole unsure by about 0.04 eV, or 8% of a shift of 0.5 eV. In five defects' cells, a cutoff of 600 eV or four k-points moved r²SCAN's shifts by at most 0.01 eV, or 2% of their mean size. Between gases, such shifts were within about 5% of those of PySCF with all electrons, though each metal had only two or three gases. No larger cell was tried, and no second code has repeated a film.", "lab_check": "Against hydroxyls' measured O 1s shifts in eight crystalline hydroxides and oxyhydroxides, r²SCAN's were 14% (0.16 eV) off on average, mostly too small, which passes our bar of 25%. LAK's and HSE06's were 12% off. In amorphous InGaZnO₄, ZnGa₂O₄ and ZnAl₂O₄, seven separations of O 1s from a metal's line, less the same in that metal's own oxide, were 92% (0.23 eV) off in r²SCAN, which misses that bar, though the sources themselves scatter by 0.1 to 0.3 eV. The shifts of metal–metal bonds in GaSe and InSe had the right sign and were 33% too small, but are too few for a test. No shift at a vacancy or a hydride was checked.", "series": "XPS shifts: added H atoms in amorphous InGaZnO₄", "cell": {"name": "cell 4, site 162", "atoms_with_no_defect": "In24 Ga24 Zn24 O96", "side_Å": 12.96, "film's_density_g/cm³": 5.84}, "charge": "−1", "hydrogen_is": "a hydroxyl", "atoms_within_4_Å_of_the_defect_or_described_below,_by_their_numbers_in_this_cell,_xyz_in_Å": "H 168: 0.00 0.00 0.00; O 78: -0.47 0.79 0.39; O 83: 0.16 -1.27 -1.06; Zn 56: -2.04 0.77 -0.84; Ga 46: -0.52 0.97 2.22; O 146: 2.74 -0.25 -0.13; Zn 66: 1.93 -1.94 -0.54; Ga 32: 0.24 -0.76 -2.83; O 104: 1.48 0.05 2.61; O 101: 1.32 1.85 -2.01; O 128: -1.00 0.64 -2.92; Ga 43: 2.78 0.73 1.40; In 21: -1.54 -2.54 -1.29; O 91: -1.42 -2.90 0.91; O 98: -2.89 -0.93 -1.45; Zn 50: 2.77 0.63 -1.89; O 156: -1.70 -0.19 2.97; O 96: 1.57 -3.03 1.13; O 162: -2.03 2.69 -1.27; O 119: -2.19 2.23 2.14; O 129: 2.58 2.61 1.12; Zn 69: 1.50 -1.89 2.99; In 12: 1.64 3.44 -0.68; Ga 28: 0.05 2.12 -3.30", "about_this_form": ["In r²SCAN this form's highest filled level lies over the conduction edge or within 0.3 eV of it, so in a larger cell the band may take its electrons.", "Its H is bonded as at charge +1, and metals nearby trap the two further electrons. Except in Ga-rich films with no In, such forms nearly always lie over their site's form at +1 in HSE06, even with the Fermi level at the conduction edge.", "The film doesn't go back once this defect is undone, so its changes include a lasting rearrangement."], "atoms": [{"line": "O 1s of atom 78", "is": "a hydroxyl's O", "neighbours_(and_how_many_O_each_metal_has)": "Ga at 1.84 Å (5 O), Zn at 2.00 Å (5 O); H at 0.995 Å", "from_the_defect_Å": 1.0, "in_the_perfect_film": "Ga at 1.85 Å (4 O), Zn at 2.05 Å (5 O), In at 2.16 Å (5 O), Zn at 2.23 Å (4 O)", "moved_from_there_Å": 0.2, "initial-state_shift_in_r²SCAN_eV": 0.49, "of_which_the_change_from_the_perfect_film_eV": -0.26, "shift_with_the_hole_eV": {"r²SCAN": 1.2, "LAK": 1.33, "HSE06": 1.18}}, {"line": "In 3d of atom 12", "is": "a metal with a share of the trapped electrons", "neighbours": "O at 2.09, 2.20 and 2.22 Å; nearest metal Zn at 2.91 Å", "from_the_defect_Å": 3.87, "in_the_perfect_film": "O at 2.01, 2.10, 2.16, 2.18 and 2.36 Å; nearest metal Ga at 2.97 Å", "moved_from_there_Å": 1.37, "s_electrons_gained_in_r²SCAN": 0.23, "initial-state_shift_in_r²SCAN_eV": 0.22, "of_which_the_change_from_the_perfect_film_eV": -0.5, "shift_with_the_hole_eV": {"r²SCAN": -0.74, "LAK": -0.74, "HSE06": -0.89}}], "other_atoms_within_4_Å": {"columns": "the atom (and its neighbours), its distance from the defect in Å, its initial-state shift in r²SCAN, and the change in that from the perfect film, in eV", "rows": ["O 83 (InGaZn) 1.66 -0.22 0.07", "Zn 56 (5 O) 2.34 -0.07 -0.19", "Ga 46 (5 O, was 4 O) 2.48 0.06 0.00", "O 146 (GaZn2, was InGaZn2) 2.76 -0.22 -0.56", "Zn 66 (4 O) 2.79 -0.01 -0.19", "Ga 32 (4 O) 2.94 0.05 0.01", "O 104 (Ga2Zn2, was GaZn2) 3.00 0.61 0.24", "O 101 (InGaZn) 3.04 -0.13 -0.42", "O 128 (InGa2Zn) 3.15 0.09 -0.14", "Ga 43 (4 O) 3.19 0.13 -0.15", "In 21 (6 O) 3.24 -0.16 0.03", "O 91 (In3Ga, was In2Ga) 3.35 -0.01 0.47", "O 98 (In2GaZn) 3.36 -0.06 -0.11", "Zn 50 (4 O) 3.41 -0.03 -0.12", "O 156 (In2Ga) 3.43 -0.40 -0.06", "O 96 (Ga2Zn2) 3.59 1.08 0.49", "O 162 (InGaZn) 3.60 -0.18 -0.19", "O 119 (In3Ga) 3.79 -0.07 -0.27", "O 129 (InGaZn2) 3.84 0.46 -0.09", "Zn 69 (4 O) 3.84 0.42 0.30", "Ga 28 (4 O) 3.92 0.04 -0.04"]}, "initial-state_shifts_in_r²SCAN_of_the_cell's_95_O_other_than_a_hydroxyl's": {"mean_change_from_the_perfect_film_of_the_12_within_4_Å_eV": -0.05, "greatest_eV": {"here": 1.1, "at_the_same_sites_in_the_perfect_film": 1.13}, "number_over_+0.8_eV": {"here": 3, "at_the_same_sites_in_the_perfect_film": 1}}, "rough_addition_to_the_shifts_beside_the_defect_if_it_were_alone,_with_no_background_or_free_carriers,_as_a_point_charge_in_the_film's_calculated_static_permittivity_eV": -0.2, "mean_seconds_for_one_hole_on_16_vCPUs,_with_the_last_two_starting_from_r²SCAN's_orbitals": {"the start in PBEsol": 198, "r²SCAN": 342, "LAK": 398, "HSE06": 2082}, "run_times": ["r²SCAN ground state, with core levels and field gradients, in VASP, 2 runs (168 to 169 atoms): 758 to 1,881 s each on 16 vCPUs (AMD EPYC, Intel Xeon).", "single points with a core hole in r²SCAN, then LAK, then HSE06, in VASP, 2 runs (169 atoms): 2,233 to 3,813 s each on 16 vCPUs (AMD EPYC, Intel Xeon).", "LAK ground state, with core levels and field gradients, in VASP (169 atoms): 1,008 s on 16 vCPUs (AMD EPYC).", "HSE06 ground state, with core levels and field gradients, in VASP (169 atoms): 3,418 s on 16 vCPUs (Intel Xeon)."]}